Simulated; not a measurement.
{"formula": "Sr3Ag2Sc2O5S2", "space_group": "I4/mmm", "property": "Bader charges", "method": {"name": "r²SCAN, with Bader's analysis of the density", "program": "our DFT code", "known_error": "In our tests on over 100 crystals, our DFT code's and VASP's mean charges of an element differed by 0.01 e in the median, and by about 0.3 e at most, in perchlorates, where our DFT code's match a calculation with all the electrons."}, "notes": ["Sites are numbered by element in the order of the structure's list, and are given only where an element's atoms differ by 0.05 e or more.", "A Bader charge is not an oxidation state: in a salt it's usually smaller, and in an alloy it also counts how the atoms share the space.", "Our own script averages the atoms' charges, and gives any maximum of the density on a bond between two like atoms of a non-metal or metalloid to those atoms.", "The remaining notes are on the crystal's structure and ground state.", "r²SCAN puts Cu's and Ag's filled d levels too high, so such a compound's gap is typically 0.8 to 1.5 eV too narrow, and can close."], "values": {"mean_charges_e": {"Ag": 0.31, "Sr": 1.58, "Sc": 2.03, "O": -1.45, "S": -1.09}, "charges_of_unlike_sites_e": {"Sr1": 1.63, "Sr2": 1.55}, "mean_basin_volumes_Å3": {"Ag": 18.5, "Sr": 17.3, "Sc": 8.5, "O": 14.7, "S": 24.9}}, "structure": {"cell": {"a": 4.109, "c": 27.168}, "sites": [["Ag", "4d", 0, 0.5, 0.25], ["Sr", "2a", 0, 0, 0], ["Sr", "4e", 0, 0, 0.1368], ["Sc", "4e", 0, 0, 0.4275], ["O", "2b", 0, 0, 0.5], ["O", "8g", 0, 0.5, 0.0816], ["S", "4e", 0, 0, 0.3136]], "relaxed_in": "r²SCAN", "starting_structure": "a calculated one from the Open Quantum Materials Database"}, "ground_state": {"method": "r²SCAN", "program": "our DFT code", "energy_above_hull_meV_per_atom": 60, "magnetic_order": "none"}, "run_times": {"this_property": ["Our DFT code, r²SCAN single point with Bader charges (14 atoms, 243 k-points): 18 s on 4 vCPUs (AMD EPYC)."]}}